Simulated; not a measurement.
{"formula": "Ca4In3", "space_group": "R-3m", "property": "plasma frequency and Fermi velocity", "method": {"name": "r²SCAN", "program": "The DFT code and BoltzTraP2 26.3.1", "known_error": "In our tests on 28 metals, its plasma frequencies missed the measured ones by 13% in the median and were mostly too high, most of all in the magnets Fe and FeSn, at 1.7 and 2.6 times the measured."}, "notes": ["BoltzTraP2 interpolated the bands from 663 irreducible k-points. The sums over the Fermi surface are at 300 K, without spin–orbit coupling. The plasma frequency is Drude's, unscreened. All electrons are taken to have one mean free path λ, which isn't calculated. Correlations that make electrons heavier are left out."], "caution": "The crystal's structure or ground state is in some doubt; see the notes after the results.", "structure": {"cell": {"a": 5.395, "c": 26.554}, "sites": [["Ca", "6c", 0, 0, 0.1259], ["Ca", "6c", 0, 0, 0.3766], ["In", "3a", 0, 0, 0], ["In", "6c", 0, 0, 0.2516]], "relaxed_in": "r²SCAN", "starting_structure": "a calculated one from the Alexandria database"}, "values": {"plasma_frequency_eV": 2.71, "rms_fermi_velocity_1e5_m_per_s": 4.91, "resistivity_times_mean_free_path_1e-16_ohm_m2": 33.7, "lowest_plasma_frequency_eV": 2.35, "highest_plasma_frequency_eV": 2.88, "resistivity_times_mean_free_path_along_best_axis_1e-16_ohm_m2": 29.9, "resistivity_times_mean_free_path_along_worst_axis_1e-16_ohm_m2": 45.3}, "ground_state": {"method": "r²SCAN", "program": "dft", "energy_above_hull_meV_per_atom": 59, "magnetic_order": "none"}, "notes_on_the_results": {"notes": ["The plasma frequency is 2.88 eV in the ab plane and 2.35 along c, with a root mean square of 2.71. On their own k-mesh, these sums have 0.37 states per eV and atom at the Fermi level.", "The resistivity times λ is 29.9 × 10⁻¹⁶ Ω m² in the ab plane and 45.3 along c, with a harmonic mean of 33.7.", "The remaining notes are on the crystal's structure and ground state.", "Another structure of this formula, one from Alexandria in space group R-3, lies 35 meV per atom below the crystal."]}, "run_times": {"this_property": ["r²SCAN single point with band energies, 2 runs (7 atoms, 242 k-points): 13 s (bands at 48 k-points) and 21 s (bands at 98 k-points) on 4 vCPUs (AMD EPYC).", "r²SCAN single point with band energies, 5 runs (7 atoms, 242 k-points): from 8 s (bands at 290 k-points) to 25 s (bands at 663 k-points) on 16 vCPUs, summing to 84 s.", "BoltzTraP2, band interpolation and Boltzmann transport, 4 runs (7 atoms, 4 bands): from 2 s (48 irreducible k-points) to 4 s (663 irreducible k-points) on 4 vCPUs (Intel Xeon), summing to 12 s.", "Together these used 25 vCPU-minutes."]}}